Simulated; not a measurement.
{"formula": "TiCrAl6", "space_group": "P4/mmm", "property": "surface energy and work function", "of": {"face": "(1 1 2)", "termination": "TiCrAl6, with TiCrAl6 at 2.26 Å beneath it as cut"}, "method": {"name": "r²SCAN on a slab", "program": "dft", "known_error": "In our r²SCAN tests on four faces of Fe and Ni, work functions were 0.25 to 1.0 eV too low, and Fe's mean surface energy matched measurement; other magnets' are untested."}, "notes": ["The slab was started in the crystal's magnetic order, and no other was tried at the face.", "The surface stress is rough: in our test on one face of a metal, it went from 0.8 to 1.9 N/m with the mesh and the thickness.", "The moments are sizes, for each element's outermost atoms, however deep those lie. Each is within a sphere whose radius is about 0.4 of its atom's shortest bond, so a change in that bond at the face changes the value by that alone.", "The slab is bare and stoichiometric. A learned potential (PET-OMat) chose its cut and starting positions, from which r²SCAN relaxed it. A reconstruction may have been missed, and no other thickness was tried.", "The remaining notes are on the crystal's structure and ground state.", "r²SCAN puts the magnetic metals Cr, Fe and Co too low in energy beside many of their compounds, so one that has been made can seem unstable, most of all where that element is among its competing phases.", "r²SCAN can give a metal moments that are too large, or that the real one lacks, and can choose the wrong order."], "values": {"surface_energy_J_per_m2": 1.44, "work_function_eV": 4.3, "tensile_surface_stress_averaged_over_directions_N_per_m": 1.6, "outer_atoms_move_out_from_slab_middle_A": {"Al": {"least": 0.05, "greatest": 0.18}, "Ti": -0.07, "Cr": -0.03}, "moment_within_spheres_of_topmost_atoms_μB": {"Cr": 3.4}, "their_moment_within_spheres_in_the_crystal_μB": {"Cr": 2.68}}, "structure": {"cell": {"a": 3.821, "c": 8.29}, "sites": [["Ti", "1a", 0, 0, 0], ["Cr", "1d", 0.5, 0.5, 0.5], ["Al", "1b", 0, 0, 0.5], ["Al", "1c", 0.5, 0.5, 0], ["Al", "4i", 0, 0.5, 0.2553]], "relaxed_in": "r²SCAN", "starting_structure": "a guess, made by putting other elements into another crystal's structure, and relaxing or resizing it with learned potentials", "slab": {"atoms": 80, "thickness_A": 11.3, "surface_cell": {"a": 5.4, "b": 19.79, "gamma": 90.0}}}, "ground_state": {"method": "r²SCAN", "program": "dft", "energy_above_hull_meV_per_atom": 9, "magnetic_order": "antiferromagnetic"}, "notes_on_the_results": {"notes": ["The cut breaks 22.4 Al–Al (2.70 to 2.85 Å), 11.2 Cr–Al (2.70 to 2.79 Å) and 11.2 Ti–Al (2.70 to 2.85 Å) bonds per nm², for the two new faces together."]}, "run_times": {"this_property": ["The learned potential PET-OMat, first guess at the structure, which DFT may not use (16 atoms): 6 s on 4 vCPUs (AMD EPYC).", "The learned potential PET-OMat, screening and relaxations of candidate slabs, 4 runs: from 23 s (at most 96 atoms, 1 face) to 2.3 min (at most 96 atoms, 11 faces) on 16 vCPUs (AMD EPYC), summing to 4.1 min.", "r²SCAN relaxation in a fixed cell, 4 runs (spin-polarised, cell with vacuum): from 21 s (16 atoms, 100 k-points, 5 steps) to 4.8 min (48 atoms, 30 k-points, 5 steps) on 16 vCPUs (Intel Xeon), summing to 8.6 min.", "r²SCAN single point, 7 runs (spin-polarised): from 9 s (16 atoms, 225 k-points, cell with vacuum) to 3.8 min (80 atoms, 30 k-points, cell with vacuum) on 16 vCPUs, summing to 8.1 min.", "Together these used 5.5 vCPU-hours.", "These runs were for 4 cuts of its faces together."]}}